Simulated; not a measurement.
{"formula": "La4As3", "space_group": "I-43d", "property": "electron–phonon coupling and superconductivity", "method": {"name": "Harmonic phonons and their coupling to the electrons by linear response in r²SCAN, without spin–orbit coupling, and then the isotropic Eliashberg equations, with an assumed μ* of 0.13, the conventional value (arXiv:cond-mat/9604124), which we take at the phonons' root mean square energy", "program": "dft", "known_error": "In our tests on 39 superconductors it gave 0.3 to 5.5 times the measured transition temperature, and typically 1.3 times, on 20 its λ was typically 1.5 times the value inferred from experiment, and a few metals that hardly superconduct, or don't, got transitions of up to 12 K."}, "notes": ["The mesh of phonons stands for a supercell 16 Å wide. The electrons' smearing of 0.4 eV, with which the phonons were calculated, can hide a weak charge-density wave. For the sums over the Fermi surface, the phonons and their coupling were interpolated onto a much denser mesh.", "Spin fluctuations are left out, and if they are strong here they would lower the transition, or remove it.", "Our own script gets the gap at 0 K, which is Δ and not 2Δ, from the isotropic transition by Mitrović's fit, the coherence length from that gap, and the penetration depth from λ and the plasma energy, as means over directions for a crystal without defects."], "caution": "Some of these results are doubtful; see the notes after them.", "values": {"electron_phonon_coupling_lambda": 0.89, "lambda_by_the_element_that_moves": {"La": 0.61, "As": 0.28}, "three_lowest_branches_share_of_lambda_percent": 12, "most_strongly_coupled_share_of_the_zone_that_gives_half_of_lambda_percent": 48, "superconducting_temperature_K": 5.5, "superconducting_temperature_at_other_mu_star_K": {"0.10": 6.8, "0.16": 4.3}, "superconducting_temperature_anisotropic_K": 5.8, "superconducting_temperature_by_mcmillans_formula_K": 5.7, "superconducting_temperature_by_allen_and_dynes_formula_K": 5.9, "superconducting_gap_meV": 0.89, "gap_spread_percent": 25, "london_penetration_depth_nm": 120, "coherence_length_nm": 27, "sommerfeld_coefficient_with_phonon_enhancement_mJ_per_K2_per_mol_of_formula_units": 35, "states_of_both_spins_at_fermi_level_per_eV_per_atom": 1.12, "plasma_energy_eV": 2.2, "root_mean_square_fermi_speed_1e6_m_per_s": 0.22, "coupling_weighted_logarithmic_mean_phonon_energy_meV": 10, "coupling_weighted_root_mean_square_phonon_energy_meV": 12, "lambda_times_mean_square_phonon_energy_meV2": 120, "phonon_energy_below_which_half_of_lambda_lies_meV": 9.8, "highest_phonon_energy_meV": 21}, "measured": ["Measured: superconducting temperature 0.65 K (anti-Th3P4 type)."], "structure": {"cell": {"a": 9.18}, "sites": [["La", "16c", 0.0678, 0.0678, 0.0678], ["As", "12a", 0.375, 0, 0.25]], "relaxed_in": "r²SCAN+rVV10", "starting_structure": "a calculated one from the Materials Project"}, "ground_state": {"method": "r²SCAN+rVV10", "program": "dft", "energy_above_hull_meV_per_atom": 21, "magnetic_order": "none"}, "notes_on_the_results": {"notes": ["The values aren't for the structure given, but for the one to which it relaxes again in r²SCAN without dispersion forces, where its volume is 1.5% larger.", "The density of states is averaged over much less than 0.1 eV, and a mean over that range differs from it.", "The anisotropic transition temperature is from equations that let the gap vary over the Fermi surface, and follow the density of states away from the Fermi level. At a quarter of that temperature, the middle 90% of the states at the Fermi level have gaps of 0.78 to 1.01 meV, a spread of 25% of their mean.", "With an eighth of the points on the mesh for the Fermi surface, λ comes out 5% lower, and the transition 0.6 K lower. That is usually mostly the coarser mesh's own error, and no error bar. The full mesh's density of states is within 3% of the converged one. The phonons' own mesh wasn't refined."]}, "run_times": {"this_property": ["r²SCAN single point, 2 runs (14 atoms): 13 s (3×3×3 k-mesh) and 30 s (7×7×7 k-mesh) on 4 vCPUs (AMD EPYC).", "r²SCAN relaxation (14 atoms, 5×5×5 k-mesh, 5 steps): 15 s on 16 vCPUs (AMD EPYC).", "r²SCAN DFPT electron–phonon coupling with its ground state, Boltzmann resistivity and Eliashberg equations (14 atoms, 4×4×4 k-mesh, 2×2×2 q-mesh, 10×10×10 fine k- and q-mesh): 12 min on 60 vCPUs (Intel Xeon).", "Together these used 12 vCPU-hours."]}}